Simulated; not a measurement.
{"formula": "Bi2MgO6", "space_group": "P4_2/mnm", "property": "refractive index and optical absorption", "method": {"name": "r²SCAN by independent particles, moved to HSE06's gap, without excitons, local fields, phonons or spin–orbit coupling", "program": "dft"}, "notes": ["Optical spectrum by independent particles, in the DFT code with r²SCAN, without excitons, local fields, phonons or spin–orbit coupling. Every transition is moved up by 0.94 eV, which makes the least direct gap 1.04 eV, as in HSE06. That is also its band gap.", "The remaining notes are on the crystal's structure and ground state.", "The ground state's two gaps alone don't show whether spin–orbit coupling has inverted the bands."], "caution": "Some of these results are doubtful; see the notes after them.", "structure": {"cell": {"a": 4.843, "c": 9.762}, "sites": [["Bi", "4e", 0, 0, 0.333], ["Mg", "2a", 0, 0, 0], ["O", "4f", 0.3035, 0.3035, 0], ["O", "8j", 0.3075, 0.3075, 0.3344]], "relaxed_in": "r²SCAN", "starting_structure": "a calculated one from the Materials Project"}, "values": {"refractive_index_at_589_nm": null, "onset_of_direct_absorption_at_1_per_μm_eV": null}, "ground_state": {"method": "r²SCAN", "program": "dft", "energy_above_hull_meV_per_atom": 14, "magnetic_order": "none"}, "notes_on_the_results": {"notes": ["The unshifted direct gap is under 0.15 eV. The dipoles grow as one over that gap, and a shift doesn't shrink them, so the absorption near the edge can be far too high. So none of the figures in these notes is given as a value.", "The transition across r²SCAN's least direct gap, at Γ, is forbidden or nearly so: its Kane energy 2|p|²/m is under 0.01 eV. The first one at that point whose mean Kane energy is 1 eV or more lies 0.64 eV higher.", "Averaged over polarisations, absorption reaches 1 per μm (10⁴ cm⁻¹) at 1.70 eV, which is 0.66 eV above the band gap of 1.04 eV, and 10 per μm at 2.74 eV. At 589 nm (2.10 eV) it is 5.5 per μm. Direct absorption that is under 1 per μm, but can still matter in a thick piece, begins at the least direct gap of 1.04 eV.", "Some polarisation reaches 1 per μm at 1.68 eV, and at 2.26 eV all of them do, a spread of 0.58 eV. By axis, it is first reached at 1.68 eV across c and 2.26 eV along c.", "Up to 8 eV, the mean ε₂ has a peak of 4.8 at 5.3 eV.", "With the ions held, the mean permittivity is 5.27 in the static limit, for a long-wave index of 2.30 and a birefringence of 0.059. At 589 nm the mean refractive index is 2.51 (2.50 across c and 2.54 along c), with a birefringence of 0.038. That photon's energy lies above the direct gap, so the index there is the real part of a complex one, and can change fast with the wavelength. The mean index doesn't rise from 656 nm to 486, where it is 2.57 and 2.47, so it has no Abbe number.", "Sunlight (AM1.5G) offers 46.2 mA/cm² above the band gap of 1.04 eV, of which a film 500 nm thick on a mirror, with no reflection at its front, absorbs 23.9. With only the radiative loss of a perfect absorber with that gap, the film's efficiency would be 16.0%.", "The shift exceeds the gap that it corrects, so the strength of the absorption near the edge is uncertain. With Bi, spin–orbit coupling could lower the edge by as much as 1.2 eV. If p, d or f levels of Bi form a band edge, spin–orbit coupling mixes them, which can brighten a weak or forbidden transition, though not one that parity forbids, and can shrink the spread between polarisations.", "The remaining notes are on the crystal's structure and ground state.", "In r²SCAN, a gap as narrow as this crystal's is often half the real one, or less."], "on_the_method": {"known_error": "Our tests don't cover a spectrum that fails its checks."}}, "run_times": {"this_property": ["HSE06 single point (18 atoms, 64 k-points): 22 s on 16 vCPUs (AMD EPYC).", "r²SCAN single point with independent-particle optics, 2 runs (18 atoms, 150 k-points): 11 s (1 k-point for the optics, 21 empty bands) and 5.2 min (51 empty bands) on 4 vCPUs (AMD EPYC).", "Together these used 27 vCPU-minutes."]}}